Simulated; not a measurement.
{"formula": "AuCrTe4", "space_group": "P2/m", "property": "magnetic ground state among collinear orders", "method": {"name": "r²SCAN+rVV10", "program": "dft", "known_error": "On metals of V to Ni other than oxides and halides in our tests, it told rightly whether a magnet has a net moment or is an antiferromagnet in 82 of 96, made strong magnets' net moments 14% too large on average, and gave moments to 13 of 22 that have no magnetic order."}, "notes": ["The moments are spins alone, and a site's is that within a sphere whose radius is about 0.4 of its atom's shortest bond.", "A label such as Te1 counts that element's sites, in the structure's order.", "The values with spin–orbit coupling rest on a further run, with no atom moved and the spins started along c. All the others leave it out.", "r²SCAN+rVV10 can give a metal moments that are too large, or that the real one lacks, and can choose the wrong order."], "caution": "Some of these results are doubtful; see the notes after them.", "structure": {"cell": {"a": 5.529, "b": 4.029, "c": 7.45, "beta": 90.97}, "sites": [["Au", "1a", 0, 0, 0], ["Cr", "1f", 0, 0.5, 0.5], ["Te", "2m", 0.2976, 0, 0.3798], ["Te", "2n", 0.2236, 0.5, 0.8298]], "relaxed_in": "r²SCAN+rVV10", "starting_structure": "a calculated one from the Materials Project"}, "values": {"magnetic_order": "antiferromagnetic", "kind_of_order_is_decided_in_this_method": true, "net_moment_μB_per_formula_unit": 0.0, "site_moments_μB": {"Cr": [3.13, -3.13], "Te1": [0.12, -0.12], "Te2": [0.1, -0.1]}, "with_spin_orbit": {"sizes_of_spin_moments_μB": {"Cr": 3.14}}, "without_it_on_the_same_k_points": {"sizes_of_spin_moments_μB": {"Cr": 3.13}}, "list_of_orders": [{"order": "the ground state's order (spins opposed in none of the Cr–Cr pairs at 4.03 Å, all at 5.53 Å and all at 7.47 Å)", "energy_meV_per_magnetic_atom": -52}, {"order": "spins opposed in none of the Cr–Cr pairs at 4.03 Å, all at 5.53 Å and none at 7.47 Å", "energy_meV_per_magnetic_atom": -33}, {"order": "spins opposed in none of the Cr–Cr pairs at 4.03 Å, none at 5.53 Å and all at 7.47 Å", "energy_meV_per_magnetic_atom": -16.6}, {"order": "spins opposed in all of the Cr–Cr pairs at 4.03 Å, none at 5.53 Å and none at 7.47 Å", "energy_meV_per_magnetic_atom": -11.9}, {"order": "parallel spins", "energy_meV_per_magnetic_atom": 0}]}, "measured": ["The measured magnetic order is antiferromagnetic, down to 100 K, from the anisotropic magnetic susceptibility, on a single crystal (Jo et al., arXiv:1608.02213, 2016).", "A real order can be non-collinear, or repeat over a longer distance than any of the few arrangements that are calculated."], "ground_state": {"method": "r²SCAN+rVV10", "program": "dft", "energy_above_hull_meV_per_atom": 0}, "notes_on_the_results": {"notes": ["By their coarse meshes of k-points, the list's energies can be several meV off.", "Spins are parallel out to 4.03 Å, and opposed in all of the Cr–Cr pairs at 5.53 Å and in all at 6.84 Å. The spins form alternating (1 0 −1) layers, 4.5 Å apart.", "This is the lowest state found from eight collinear starts. The list's distances and energies, per Cr, are from rougher runs with fewer k-points, on the structure relaxed from parallel spins. With the two compared states relaxed and with the full k-points, this state lies 53 meV per Cr below parallel spins. The list leaves out further states, from +7.0 up.", "The ground state's bands, in r²SCAN+rVV10, touch or overlap only slightly, and that functional can close a real gap.", "Spin–orbit coupling takes the ground state's density of states at the Fermi level from 0.07 to 0.09 per eV per atom."]}}